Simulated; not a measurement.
{"material": "amorphous SiO₂/largely crystalline HfO₂ with an oxide layer of 75% Rb and 25% Ta", "family": "dipole layers between amorphous silica and largely crystalline hafnia", "design": {"dopant": "Ta", "codopant": "Rb", "share": 75}, "added_cations_1e14_per_cm2": {"Rb": 5.44, "Ta": 1.81}, "method": "Learned potentials made this structure. NEP89 quenched the two films, and PET-MAD relaxed them, and then, with every mass set to 25 u, melted the middle of the stack at 5000 K, held it at 3200 K for 4.5 ps, cooled it to 1400 K in 9 ps and then to 100 K, and relaxed it. r²SCAN at 500 eV (PAW, Γ point, dipole correction) then relaxed it for up to 12 steps, towards 0.12 eV/Å. Atoms tagged 0 stayed where the potentials put them, and those tagged 2 moved as one body. The undoped stacks' and crystalline oxides' values were calculated beforehand in the DFT code, with the same PAW files. A threshold shift is the vacuum step of a blank, which is the same stack with a layer of HfO₂, less this stack's.", "check_against_measurements": "This method missed its check: for six elements, differences between mean shifts were 0.32 V off, where 0.25 was allowed and predicting no change gives 0.44. That supports a large change's direction, and not its size. The other quantities are unchecked. No measured shift was compared for Rb.", "limits": "There is no silicon channel, gate metal or fixed charge, and the layer was put at the interface by hand. The potentials have no explicit long-range electrostatics. PET-MAD's energies favour large dipoles more than r²SCAN's do, so it probably exaggerates differences between layers. The slab's free faces can set its gap. The melt's height is fixed by an assumed volume for each oxide, which the added thickness mostly repeats.", "note": "This is one small glass. Its step scatters from glass to glass by 0.6 to 1.2 V, depending on the layer, so only the mean of many is a prediction. A state's shares are as the DFT code divides it among the atoms, and another division would give other shares.", "zero_of_the_shifts": "The blank only adds HfO₂ to HfO₂, which should shift nothing, yet its vacuum step lies 0.26 ± 0.05 V from that of the stack with no layer, for an unknown cause. So the zero of these shifts is unsure by about that much, and those from the blank were mostly more negative than the measured ones.", "threshold_shift_of_all_cells_V": {"mean": -1.514, "standard_error": 0.102, "cells": 122, "mean_from_the_stack_with_no_layer": -1.242}, "r2SCAN": {"vacuum_step_hafnia_less_silica_eV": -0.827, "slab_gap_eV": 3.374, "highest_filled_state_shares": {"Si": 0.05, "O": 0.92, "Hf": 0.0, "Ta": 0.0, "Rb": 0.03}, "lowest_empty_state_shares": {"Si": 0.38, "O": 0.57, "Hf": 0.0, "Ta": 0.0, "Rb": 0.05}, "threshold_shift_V": -0.135, "largest_force_left_eV_per_angstrom": 0.114, "dopants": {"Rb": {"effective_coordination_number": 5.5, "oxygen_bond_angstrom": 2.964, "share_of_its_oxygens_on_Si": 0.67, "share_of_its_oxygens_on_Hf": 0.41}, "Ta": {"effective_coordination_number": 4.98, "oxygen_bond_angstrom": 1.941, "share_of_its_oxygens_on_Si": 0.45, "share_of_its_oxygens_on_Hf": 0.55}}, "Si_O_Si_bridges": 42, "oxygens_on_one_Si": 12, "O_O_bonds": 0}, "structure_from_the_learned_potentials": {"cell_angstrom": [10.5, 10.5, 29.0], "elements": "Si O Si O O Si Si O Si O O O O Si O Si O O O O Si O Si O O Si Si Si O O O O Si O O Si O O O Si O O O Si O Si O O O O O O O Si Si O O O O O O O Si Si Si O Si O O Si O O Hf Hf Hf Hf Hf O O O Hf Hf O Hf Hf O O O O O O Hf O O O O O O Hf Hf O Hf O O O O O O Hf O O O Hf O Hf O Hf Hf O O O O O Hf O Hf O O O O O Hf Hf O Hf Hf O O O O O O O O O O Ta O O Rb Rb Ta Rb O Rb O O Rb Rb O", "tags": "1111001010010000000001011110000101010010101000101011001100011111111100112221222221112211211212121111121211121212221211212212121212211221211121221111111111111111", "positions_angstrom": [[7.335, 4.835, 8.82], [2.682, 10.493, 13.818], [1.618, 0.158, 15.06], [2.133, 5.496, 12.79], [0.617, 8.298, 5.492], [5.634, 7.336, 8.173], [4.782, 3.45, 10.473], [6.863, 6.361, 8.623], [9.269, 7.623, 14.344], [8.092, 10.269, 7.569], [0.619, 5.64, 5.628], [2.953, 6.876, 10.721], [3.835, 1.949, 5.002], [0.667, 4.243, 6.458], [4.625, 6.351, 7.347], [8.202, 0.136, 5.974], [4.425, 3.103, 7.244], [7.179, 9.641, 5.162], [0.771, 4.534, 8.057], [8.822, 2.155, 8.203], [4.677, 1.736, 8.082], [6.204, 4.121, 9.821], [8.435, 2.931, 6.836], [4.808, 8.063, 9.399], [5.17, 3.037, 11.987], [2.367, 5.465, 11.183], [3.394, 9.155, 13.116], [1.352, 7.004, 6.088], [7.817, 1.752, 5.851], [5.42, 7.312, 5.001], [9.778, 3.491, 6.136], [10.276, 7.343, 9.353], [3.579, 0.453, 5.645], [8.707, 1.254, 13.027], [2.006, 3.444, 6.026], [3.435, 8.325, 10.265], [9.753, 10.49, 5.494], [1.272, 7.04, 7.722], [2.115, 8.914, 9.464], [5.799, 8.831, 5.567], [3.696, 9.371, 11.47], [2.869, 7.014, 5.54], [4.665, 8.608, 13.836], [7.788, 0.97, 8.617], [6.238, 1.427, 8.406], [0.658, 9.84, 5.99], [6.424, 3.309, 14.355], [2.009, 0.063, 5.435], [8.911, 4.998, 9.38], [0.725, 9.852, 7.599], [8.08, 0.519, 10.082], [8.146, 6.718, 13.736], [3.978, 0.544, 7.223], [3.627, 3.347, 5.848], [1.761, 6.744, 13.815], [2.13, 8.108, 13.066], [5.976, 8.555, 7.16], [4.214, 4.76, 5.249], [7.401, 4.099, 7.359], [0.192, 6.746, 14.149], [1.326, 9.203, 15.711], [4.2, 2.194, 9.594], [5.13, 2.6, 13.559], [10.477, 5.583, 9.204], [9.22, 0.238, 14.114], [3.497, 4.429, 10.651], [0.878, 8.384, 8.568], [3.836, 2.927, 14.464], [4.566, 9.791, 5.084], [4.319, 6.324, 5.744], [0.194, 0.775, 14.603], [0.89, 5.218, 10.504], [6.918, 4.35, 22.468], [9.506, 2.597, 23.566], [4.255, 9.6, 23.559], [0.939, 1.199, 18.384], [9.508, 9.597, 23.564], [8.359, 0.851, 23.992], [5.509, 6.098, 21.983], [2.788, 6.099, 22.179], [1.672, 4.35, 22.47], [4.358, 6.006, 20.103], [1.06, 4.392, 20.345], [9.754, 3.35, 19.952], [9.505, 6.096, 23.566], [5.549, 4.353, 23.942], [7.739, 3.456, 19.763], [10.344, 2.857, 18.184], [0.299, 7.852, 23.932], [6.763, 8.539, 18.017], [5.675, 1.084, 13.754], [1.672, 7.851, 22.462], [7.492, 2.75, 16.721], [8.358, 4.35, 23.994], [1.653, 7.871, 20.42], [0.298, 4.346, 23.94], [1.796, 9.666, 18.297], [2.086, 0.91, 20.344], [0.68, 6.246, 19.585], [0.128, 8.577, 17.175], [9.817, 10.318, 17.964], [6.921, 7.845, 22.464], [4.469, 0.275, 19.563], [2.785, 2.602, 22.182], [5.046, 2.854, 18.399], [9.628, 8.02, 19.106], [7.163, 7.925, 20.436], [0.26, 2.592, 21.984], [3.841, 2.33, 19.9], [8.039, 6.096, 22.172], [4.337, 8.12, 19.827], [5.506, 2.608, 21.983], [6.922, 0.85, 22.464], [2.785, 9.601, 22.171], [9.178, 9.97, 19.903], [5.548, 0.852, 23.931], [3.646, 2.673, 16.524], [2.836, 9.508, 19.915], [8.359, 7.843, 23.992], [7.546, 5.556, 17.241], [8.034, 2.602, 22.177], [3.108, 7.854, 23.989], [10.074, 1.181, 20.054], [4.256, 2.602, 23.569], [2.808, 5.929, 18.783], [1.669, 0.85, 22.465], [7.37, 0.294, 20.111], [3.108, 0.848, 23.99], [9.226, 7.899, 15.98], [0.257, 9.601, 21.978], [5.549, 7.85, 23.935], [5.994, 9.381, 19.609], [7.81, 6.874, 18.673], [3.108, 4.353, 23.999], [4.257, 6.101, 23.568], [6.727, 3.932, 18.167], [5.508, 9.596, 21.976], [6.072, 5.71, 19.247], [8.108, 0.267, 15.36], [3.924, 4.185, 20.578], [0.264, 6.095, 21.985], [2.598, 2.421, 18.371], [0.299, 0.845, 23.938], [8.031, 9.597, 22.182], [1.8, 4.001, 16.387], [4.249, 4.729, 16.755], [6.766, 1.609, 15.394], [9.35, 5.45, 19.405], [5.204, 1.284, 16.357], [8.354, 3.958, 12.318], [6.767, 9.647, 12.028], [2.553, 5.555, 16.846], [5.798, 6.196, 14.783], [0.861, 6.654, 17.52], [9.608, 4.419, 15.81], [2.149, 1.143, 16.264], [2.621, 6.549, 15.203], [0.049, 0.612, 11.0], [4.319, 9.171, 16.396], [9.383, 9.151, 13.672]]}, "structure_after_r2SCAN": {"cell_angstrom": [10.5, 10.5, 29.0], "elements": "Si O Si O O Si Si O Si O O O O Si O Si O O O O Si O Si O O Si Si Si O O O O Si O O Si O O O Si O O O Si O Si O O O O O O O Si Si O O O O O O O Si Si Si O Si O O Si O O Hf Hf Hf Hf Hf O O O Hf Hf O Hf Hf O O O O O O Hf O O O O O O Hf Hf O Hf O O O O O O Hf O O O Hf O Hf O Hf Hf O O O O O Hf O Hf O O O O O Hf Hf O Hf Hf O O O O O O O O O O Ta O O Rb Rb Ta Rb O Rb O O Rb Rb O", "tags": "1111001010010000000001011110000101010010101000101011001100011111111100112221222221112211211212121111121211121212221211212212121212211221211121221111111111111111", "positions_angstrom": [[7.355, 4.839, 8.811], [2.823, 10.225, 13.746], [1.811, -0.258, 15.024], [2.396, 5.248, 12.667], [0.617, 8.298, 5.492], [5.634, 7.336, 8.173], [4.832, 3.394, 10.417], [6.863, 6.361, 8.623], [9.543, 7.148, 14.333], [8.092, 10.269, 7.569], [0.619, 5.64, 5.628], [2.92, 6.819, 10.582], [3.835, 1.949, 5.002], [0.667, 4.243, 6.458], [4.625, 6.351, 7.347], [8.202, 0.136, 5.974], [4.425, 3.103, 7.244], [7.179, 9.641, 5.162], [0.771, 4.534, 8.057], [8.822, 2.155, 8.203], [4.677, 1.736, 8.082], [6.255, 4.074, 9.79], [8.435, 2.931, 6.836], [4.832, 8.055, 9.39], [5.207, 2.979, 11.916], [2.444, 5.374, 11.061], [3.576, 8.914, 13.072], [1.352, 7.004, 6.088], [7.817, 1.752, 5.851], [5.42, 7.312, 5.001], [9.778, 3.491, 6.136], [10.309, 7.351, 9.383], [3.579, 0.453, 5.645], [8.614, 0.845, 13.476], [2.006, 3.444, 6.026], [3.44, 8.275, 10.223], [9.753, 10.49, 5.494], [1.272, 7.04, 7.722], [2.141, 8.927, 9.441], [5.799, 8.831, 5.567], [3.756, 9.258, 11.447], [2.869, 7.014, 5.54], [4.888, 8.348, 13.7], [7.788, 0.97, 8.617], [6.238, 1.427, 8.406], [0.658, 9.84, 5.99], [6.618, 2.954, 14.158], [2.009, 0.063, 5.435], [8.929, 5.014, 9.356], [0.725, 9.852, 7.599], [8.107, 0.562, 10.102], [8.432, 6.266, 13.678], [3.978, 0.544, 7.223], [3.627, 3.347, 5.848], [2.053, 6.424, 13.773], [2.356, 7.816, 13.044], [5.976, 8.555, 7.16], [4.214, 4.76, 5.249], [7.401, 4.099, 7.359], [0.491, 6.35, 14.106], [1.631, 8.743, 15.585], [4.203, 2.126, 9.588], [5.282, 2.312, 13.415], [10.499, 5.58, 9.21], [9.333, -0.328, 14.347], [3.578, 4.409, 10.446], [0.89, 8.386, 8.568], [3.998, 2.558, 14.351], [4.566, 9.791, 5.084], [4.319, 6.324, 5.744], [0.321, 0.299, 14.644], [0.918, 5.16, 10.489], [7.462, 3.749, 22.318], [10.05, 1.996, 23.416], [4.799, 8.998, 23.409], [1.436, 0.626, 18.274], [10.052, 8.995, 23.414], [8.903, 0.249, 23.842], [6.053, 5.496, 21.833], [3.332, 5.498, 22.029], [2.216, 3.749, 22.32], [4.888, 5.396, 19.941], [1.576, 3.788, 20.202], [10.238, 2.75, 19.822], [10.049, 5.494, 23.416], [6.094, 3.751, 23.793], [8.248, 2.798, 19.525], [10.816, 2.258, 18.062], [0.843, 7.25, 23.782], [7.193, 7.912, 17.88], [5.82, 0.787, 13.401], [2.216, 7.249, 22.312], [7.838, 2.217, 16.374], [8.902, 3.749, 23.844], [2.155, 7.288, 20.28], [0.842, 3.744, 23.79], [2.31, 9.065, 18.136], [2.6, 0.295, 20.198], [1.169, 5.639, 19.5], [0.575, 8.012, 17.111], [10.316, 9.747, 17.886], [7.465, 7.243, 22.314], [4.981, -0.324, 19.39], [3.329, 2.001, 22.032], [5.525, 2.303, 18.214], [10.113, 7.453, 19.013], [7.683, 7.319, 20.292], [0.804, 1.991, 21.834], [4.376, 1.743, 19.731], [8.584, 5.494, 22.022], [4.848, 7.518, 19.745], [6.05, 2.006, 21.833], [7.466, 0.248, 22.314], [3.329, 8.999, 22.021], [9.678, 9.381, 19.833], [6.092, 0.25, 23.781], [4.018, 2.21, 16.389], [3.339, 8.905, 19.761], [8.903, 7.241, 23.842], [8.104, 4.951, 17.079], [8.578, 2.0, 22.028], [3.652, 7.252, 23.839], [10.564, 0.593, 19.965], [4.8, 2.0, 23.419], [3.298, 5.371, 18.664], [2.213, 0.248, 22.315], [7.865, -0.303, 20.008], [3.652, 0.247, 23.84], [9.574, 7.408, 15.969], [0.801, 9.0, 21.829], [6.093, 7.249, 23.785], [6.495, 8.777, 19.482], [8.307, 6.286, 18.499], [3.652, 3.752, 23.85], [4.801, 5.499, 23.418], [7.246, 3.329, 17.946], [6.052, 8.994, 21.826], [6.591, 5.086, 19.066], [8.18, -0.429, 15.505], [4.457, 3.589, 20.454], [0.808, 5.494, 21.835], [3.08, 1.872, 18.268], [0.843, 0.243, 23.788], [8.575, 8.996, 22.032], [2.182, 3.532, 16.333], [4.663, 4.232, 16.596], [7.078, 1.134, 15.026], [9.84, 4.862, 19.314], [5.484, 0.842, 16.011], [8.348, 3.395, 12.018], [6.899, 9.238, 11.861], [2.975, 5.076, 16.726], [6.078, 5.756, 14.628], [1.311, 6.107, 17.433], [10.058, 3.73, 15.53], [2.376, 0.701, 16.212], [2.971, 6.138, 15.099], [0.072, 0.166, 11.283], [4.811, 8.73, 16.295], [9.58, 8.705, 13.662]]}, "run_times": ["melt and quench of 2 cells with the learned potential PET-MAD, 64 runs (160 atoms): 2,483 to 6,581 s each on 4 vCPUs (AMD EPYC, Intel Xeon).", "r²SCAN relaxation, 122 runs (160 atoms): 119 to 1,539 s each on 16 vCPUs (AMD EPYC, Intel Xeon).", "HSE06 single point, 3 runs (160 atoms): 380 to 467 s each on 16 vCPUs (AMD EPYC)."]}